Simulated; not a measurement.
{"formula": "MgZn7O8", "space_group": "Cm", "property": "lattice thermal conductivity", "of": {"temperature_K": 600}, "method": {"name": "the phonons' Boltzmann equation with three-phonon, four-phonon and isotope scattering, and wave-like tunnelling between branches, on forces from r²SCAN", "program": "The DFT code, phono3py 4.13 and FourPhonon 1.3, with our own scripts for the force constants", "known_error": "In our test of r²SCAN near 300 K on 44 crystals that are bonded in three dimensions, it lay typically 13% above single crystals' measured values and 50% above polycrystals', and one in ten was off by a factor of 2."}, "notes": ["The conductivity is the ordered model's. Scattering by disorder is left out, so the disordered alloy's may be several times lower, above all where it mixes unlike masses.", "The conductivity is a mean over directions, for the perfect lattice as it is at 0 K, whether or not that survives to this temperature.", "The force constants were fitted to the forces in 142 randomly displaced supercells, with Born charges found by perturbation theory with r²SCAN.", "The strongest bonds set the cubic forces' share, which says little of a loosely held atom.", "The carriers' medians are weighted by the heat that each mode carries, and that of the free path needn't be the product of the other two. These medians follow whichever modes still carry the heat, so more scattering can raise them.", "Branches are counted from the lowest at each wavevector.", "The phonons' mesh has 490 wavevectors, and a listed mode's share of the heat is that of all its equivalent wavevectors together. The modes nearest Γ also stand for the longer waves that the mesh misses, so their shares, and those of the lowest frequencies, depend on the mesh. The four-phonon rates are sampled at random, so the lifetime and share of a mode that is scattered mostly that way can be far off.", "Tunnelling between branches is in the conductivity, and is left out of the shares of the heat and of the medians. Tunnelling isn't calculated again for any figure in grains, with one isotope or without four-phonon scattering.", "The grains' walls are taken to scatter every phonon.", "This cell is nearly made up of copies of a smaller one, whose branches it folds together, so tunnelling's share isn't settled. In our test, on structures that a learned potential relaxed and with its forces, practically pure MgO, Si and AlN in cells of 16 to 64 atoms got 11 to 25% less conductivity than in their own cells, and up to 22% of it counted as tunnelling, against under 1%.", "Wavevectors q are in the reciprocal axes of the conventional cell.", "The remaining notes are on the crystal's structure and ground state.", "The gap of an oxide of Zn, Cd, In or tetravalent Sn in r²SCAN is often half the real one."], "structure": {"cell": {"a": 10.398, "b": 6.478, "c": 7.649, "beta": 132.82}, "sites": [["Mg", "2a", 0, 0, 0], ["Zn", "2a", 0.0854, 0, 0.6678], ["Zn", "2a", 0.5023, 0, 0.0019], ["Zn", "2a", 0.5832, 0, 0.6656], ["Zn", "4b", 0.2499, 0.2514, 0.4994], ["Zn", "4b", 0.3349, 0.2482, 0.167], ["O", "2a", 0.1894, 0, 0.9999], ["O", "2a", 0.2754, 0, 0.6672], ["O", "2a", 0.6926, 0, 0.0006], ["O", "2a", 0.775, 0, 0.6682], ["O", "4b", 0.0245, 0.2493, 0.166], ["O", "4b", 0.441, 0.2505, 0.5001]], "relaxed_in": "r²SCAN", "starting_structure": "an ordered model of a disordered alloy, made by putting other elements into a structure from the Materials Project or the Crystallography Open Database and relaxing it with the learned potential PET-OMat"}, "values": {"conductivity_W_per_m_K": 12, "conductivity_by_axis_W_per_m_K": {"a": 12, "b": 11, "c": 12}, "principal_conductivities_W_per_m_K": [11, 12, 12], "isotopically_pure_conductivity_W_per_m_K": 12, "conductivity_in_100_nm_grains_W_per_m_K": 7.0, "lattice_thermal_diffusivity_mm2_per_s": 3.5, "isochoric_heat_capacity_MJ_per_m3_K": 3.29, "heat_carriers": {"median_free_path_nm": 62, "median_speed_km_per_s": 2.7, "median_lifetime_ps": 19, "percent_of_heat_capacity_that_carries_half_the_heat": 0.86}, "frequency_below_which_heat_is_carried_cm-1": {"50%": 65, "90%": 132}, "percent_of_heat_by_frequency_cm-1": {"0 to 40": 18, "40 to 60": 25, "60 to 80": 23, "80 to 100": 14, "100 to 120": 7, "120 to 140": 5, "140 to 160": 3, "over 160": 5}, "percent_of_heat_by_branch": {"1": 23, "2": 27, "3": 27, "4": 3, "5": 2, "6": 1, "7 to 48": 16}, "modes_that_carry_the_most_heat": [{"branch": 3, "at": "q = (0, 1/7, 0)", "equivalent_wavevectors": 2, "frequency_cm-1": 45, "speed_km_per_s": 6.0, "lifetime_ps": 65, "percent_of_heat": 3.4}, {"branch": 3, "at": "q = (1/5, 1/7, −2/35)", "equivalent_wavevectors": 4, "frequency_cm-1": 61, "speed_km_per_s": 5.9, "lifetime_ps": 35, "percent_of_heat": 3.0}, {"branch": 3, "at": "q = (1/5, 0, −2/35)", "equivalent_wavevectors": 2, "frequency_cm-1": 44, "speed_km_per_s": 6.5, "lifetime_ps": 52, "percent_of_heat": 2.9}, {"branch": 3, "at": "q = (0, 0, 1/7)", "equivalent_wavevectors": 2, "frequency_cm-1": 53, "speed_km_per_s": 6.1, "lifetime_ps": 42, "percent_of_heat": 2.5}, {"branch": 3, "at": "q = (0, 1/7, 1/7)", "equivalent_wavevectors": 4, "frequency_cm-1": 68, "speed_km_per_s": 5.8, "lifetime_ps": 26, "percent_of_heat": 2.3}, {"branch": 3, "at": "q = (1/5, 0, −1/5)", "equivalent_wavevectors": 2, "frequency_cm-1": 52, "speed_km_per_s": 5.9, "lifetime_ps": 41, "percent_of_heat": 2.2}, {"branch": 3, "at": "q = (1/5, 1/7, −1/5)", "equivalent_wavevectors": 4, "frequency_cm-1": 69, "speed_km_per_s": 5.9, "lifetime_ps": 25, "percent_of_heat": 2.2}, {"branch": 2, "at": "q = (1/5, 0, −2/35)", "equivalent_wavevectors": 2, "frequency_cm-1": 22, "speed_km_per_s": 3.9, "lifetime_ps": 89, "percent_of_heat": 1.7}], "heat_capacity_weighted_anharmonic_linewidth_percent_of_frequency": 2.2, "cubic_forces_at_classical_thermal_displacements_percent_of_harmonic": 30, "four_phonon_percent_of_heat_carrying_phonons_scattering": 19, "tunnelling_percent_of_conductivity": null}, "ground_state": {"method": "r²SCAN", "program": "dft", "energy_above_hull_meV_per_atom": 12, "magnetic_order": "none"}, "notes_on_the_results": {"notes": ["The direction of the lowest principal value lies along b.", "The conductivity would be 23% higher without four-phonon scattering, and unchanged in the relaxation-time approximation.", "Our own correction for the longest sound waves, which phono3py's mesh samples poorly, gives 13% of the conductivity.", "A separate calculation of its harmonic spectrum, by frozen waves, found no imaginary mode at its own wavevectors."]}, "run_times": {"this_property": ["Drawing of randomly displaced supercells: 3 s on 4 vCPUs (AMD EPYC).", "r²SCAN single point, 138 runs: from 8 s (48 atoms, 12 k-points) to 27 s (80 atoms, 16 k-points) on 16 vCPUs (AMD EPYC), summing to 33 min.", "r²SCAN single point, 8 runs (48 atoms, 9 k-points): 20 to 26 s each on 4 vCPUs (AMD EPYC), summing to 3.0 min.", "r²SCAN DFPT permittivity and Born charges with their ground state (16 atoms, 96 k-points, 336-point k-mesh for the density and further k-points of its own for the field's response): 5.1 min on 4 vCPUs (AMD EPYC).", "phono3py and FourPhonon, phonon Boltzmann transport with three-phonon scattering and randomly sampled four-phonon processes, after a fit of force constants to given forces (16 atoms, 490 three-phonon q-points): 10 min on 16 vCPUs (Intel Xeon).", "Together these used 12 vCPU-hours."]}}